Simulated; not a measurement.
{"formula": "Cs2NaPrF6", "space_group": "Fm-3m", "property": "effective masses", "method": {"name": "r²SCAN without spin–orbit coupling or phonons, as the bare bands' conductivity masses, averaged over each edge's carriers at 300 K", "program": "Our DFT code and BoltzTraP2 26.3.1"}, "notes": ["The distance to the next band is the least at one k-point, among the states within 0.1 eV of the edge.", "Real 4f levels, which are left out, can lie within the gap, and then take the place of a band edge.", "Coordinates of k are in the reciprocal axes of the conventional cell.", "The remaining notes are on the crystal's structure and ground state.", "Pr is calculated as trivalent, with its 4f electrons held in the core, so their moment and levels are left out. Its PAW file is pslibrary's, regenerated with an added f projector that was set by agreement with VASP.", "Pr's filled 4f level can really lie above the anions' bands, and narrow the gap greatly.", "The gap in r²SCAN is usually too narrow, unless a real 4f level lies inside it."], "caution": "Some of these results are doubtful; see the notes after them.", "values": {"electron_mass_mₑ": 0.47, "electron_density_of_states_mass_mₑ": 0.47, "effective_density_of_conduction_states_at_300_K_per_cm3": 8e+18, "conduction_bottom_at": "Γ", "distance_to_the_next_conduction_band_eV": 0.53, "hole_mass_mₑ": 26, "hole_density_of_states_mass_mₑ": 44, "effective_density_of_valence_states_at_300_K_per_cm3": 7.3e+21, "valence_top_at": "near k = (0.95, 0.24, 0.24)", "distance_to_the_next_valence_band_eV": 0.0}, "structure": {"cell": {"a": 9.222}, "sites": [["Cs", "8c", 0.25, 0.25, 0.25], ["Na", "4a", 0, 0, 0], ["Pr", "4b", 0.5, 0.5, 0.5], ["F", "24e", 0.2504, 0, 0]], "relaxed_in": "r²SCAN", "starting_structure": "a calculated one from the Materials Project"}, "ground_state": {"method": "r²SCAN", "program": "our DFT code", "energy_above_hull_meV_per_atom": 23, "magnetic_order_without_4f_moments": "none"}, "notes_on_the_results": {"on_the_method": {"known_error": "We have no test on bands as narrow as its holes', whose masses depend strongly on the functional, and whose real carriers often hop as small polarons."}}, "run_times": {"this_property": ["Our DFT code, r²SCAN single point with band energies, 3 runs (10 atoms, 4×4×4 k-mesh): from 7 s (bands at 20 k-points) to 14 s (bands at 63 k-points) on 4 vCPUs (Intel Xeon), summing to 28 s.", "Our DFT code, r²SCAN single point with band energies, 3 runs (10 atoms, 4×4×4 k-mesh): from 5 s (bands at 121 k-points) to 14 s (bands at 320 k-points) on 16 vCPUs, summing to 30 s.", "BoltzTraP2, band interpolation and Boltzmann transport (10 atoms, 13 bands, 164 irreducible k-points): 7 s on 4 vCPUs (AMD EPYC).", "Together these used 10 vCPU-minutes."]}}